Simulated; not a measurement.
{"material": "amorphous SiO₂/largely crystalline HfO₂ with an oxide layer of 75% Al and 25% Gd", "family": "dipole layers between amorphous silica and largely crystalline hafnia", "design": {"dopant": "Al", "codopant": "Gd", "share": 25}, "added_cations_1e14_per_cm2": {"Al": 5.44, "Gd": 1.81}, "method": "Learned potentials made this structure. NEP89 quenched the two films, and PET-MAD relaxed them, and then, with every mass set to 25 u, melted the middle of the stack at 5000 K, held it at 3200 K for 4.5 ps, cooled it to 1400 K in 9 ps and then to 100 K, and relaxed it. r²SCAN in VASP at 420 eV (PAW, Γ point, dipole correction) then relaxed it for up to 12 steps, towards 0.12 eV/Å. Atoms tagged 0 stayed where the potentials put them, and those tagged 2 moved as one body. A threshold shift is the vacuum step of a blank, which is the same stack with a layer of HfO₂, less this stack's. The learned potential is poor for open 4f shells, so it melted Y in place of Gd, and only the DFT relaxation tells the two apart. There Gd is trivalent, with its 4f electrons held in the core, so their levels are left out of the gap. Our DFT code has no PAW file of Eu, Gd or Yb with 4f in the core, so VASP calculated these cells. The undoped ones are our DFT code's.", "check_against_measurements": "This method missed its check: for six elements, differences between mean shifts were 0.32 V off, where 0.25 was allowed and predicting no change gives 0.44. That supports a large change's direction, and not its size. The other quantities are unchecked. Measured with Al alone, in other stacks: +40 mV for each 10¹⁴/cm² (Suarez-Segovia et al., IEEE Electron Device Letters), and +0.12 V for 0.56 nm of its oxide (Zheng et al., IEEE Transactions on Electron Devices, 2022). Measured with Gd alone, in other stacks: about −0.35 V from a cap of unknown dose, though +0.11 V without the gate's silicon overlayer (Caraveo-Frescas et al., Applied Physics Letters, 2012).", "limits": "There is no silicon channel, gate metal or fixed charge, and the layer was put at the interface by hand. The potentials have no explicit long-range electrostatics. PET-MAD's energies favour large dipoles more than r²SCAN's do, so it probably exaggerates differences between layers. The slab's free faces can set its gap. The melt's height is fixed by an assumed volume for each oxide, which the added thickness mostly repeats.", "note": "This is one small glass. Its step scatters from glass to glass by 0.6 to 1.2 V, depending on the layer, so only the mean of many is a prediction. A state's shares are of its weight inside VASP's PAW spheres, and another division would give other shares.", "zero_of_the_shifts": "The blank only adds HfO₂ to HfO₂, which should shift nothing, yet its vacuum step lies 0.26 ± 0.05 V from that of the stack with no layer, for an unknown cause. So the zero of these shifts is unsure by about that much, and those from the blank were mostly more negative than the measured ones. This layer's mean shift is negative from the blank and positive from the stack with no layer, so the calculation doesn't show which way it moves a threshold.", "threshold_shift_of_all_cells_V": {"mean": -0.094, "standard_error": 0.076, "cells": 127, "mean_from_the_stack_with_no_layer": 0.171}, "r2SCAN": {"vacuum_step_hafnia_less_silica_eV": -1.357, "slab_gap_eV": 3.891, "highest_filled_state_shares": {"O": 0.97, "Si": 0.0, "Hf": 0.01, "Gd": 0.01, "Al": 0.01}, "lowest_empty_state_shares": {"O": 0.11, "Si": 0.0, "Hf": 0.88, "Gd": 0.01, "Al": 0.0}, "threshold_shift_V": 0.006, "largest_force_left_eV_per_angstrom": 0.112, "dopants": {"Al": {"effective_coordination_number": 4.07, "oxygen_bond_angstrom": 1.794, "share_of_its_oxygens_on_Si": 0.21, "share_of_its_oxygens_on_Hf": 0.63}, "Gd": {"effective_coordination_number": 5.71, "oxygen_bond_angstrom": 2.31, "share_of_its_oxygens_on_Si": 0.0, "share_of_its_oxygens_on_Hf": 0.75}}, "Si_O_Si_bridges": 44, "oxygens_on_one_Si": 8, "O_O_bonds": 0}, "structure_from_the_learned_potentials": {"cell_angstrom": [10.5, 10.5, 28.0], "elements": "O O O O Si O O Si O Si O Si O O O O O Si Si O O Si Si Si O Si O O O Si O O O Si Si O O O Si O Si O O Si O Si O O Si O O O O O Si O O O O O O Si O Si Si O O O Si O O Si O O Hf O O O O O Hf O Hf Hf O O O Hf Hf O Hf Hf O O Hf Hf O O O O O O O O O Hf O O Hf Hf O O O O O O O Hf O O O Hf Hf Hf O Hf Hf O O O Hf O O O Hf O O O Hf O Hf O Hf O O O O Gd O Al Al Al O Al O O O O Al O O Gd O Al", "tags": "11101010110011101010101001111111010100000111000000000001100111001111000111221212221211212222211111112212122121221211212111211122221221122111212211111111111111111111", "positions_angstrom": [[2.004, 2.705, 11.84], [8.236, 8.343, 9.512], [9.757, 2.424, 11.789], [5.884, 2.443, 5.276], [0.699, 1.746, 11.467], [0.564, 1.267, 5.191], [7.113, 1.646, 11.768], [8.22, 1.629, 8.076], [8.519, 5.886, 9.124], [3.45, 5.562, 10.266], [4.979, 0.571, 7.042], [3.121, 4.092, 7.459], [5.606, 9.942, 11.76], [0.248, 9.346, 9.297], [8.396, 3.696, 14.802], [8.508, 2.124, 5.037], [0.868, 6.818, 9.155], [9.2, 8.319, 5.654], [1.352, 8.316, 8.738], [8.0, 7.351, 5.048], [5.657, 0.94, 9.614], [5.835, 0.018, 8.295], [9.558, 8.893, 10.327], [1.862, 1.843, 8.554], [3.276, 1.653, 5.408], [4.26, 7.905, 8.819], [8.545, 1.911, 9.578], [3.088, 5.005, 8.791], [10.337, 7.757, 11.285], [0.647, 6.442, 10.718], [10.153, 5.204, 10.998], [4.501, 6.782, 9.993], [7.012, 6.582, 7.325], [8.546, 5.39, 10.666], [3.934, 6.487, 5.946], [2.868, 8.646, 9.245], [9.583, 1.3, 7.273], [5.411, 6.386, 5.252], [4.66, 1.943, 6.226], [0.157, 7.94, 5.004], [6.974, 6.236, 5.723], [0.779, 0.566, 12.629], [3.181, 2.151, 9.509], [8.313, 2.462, 11.056], [1.915, 0.639, 7.462], [9.534, 1.0, 5.67], [1.792, 3.168, 7.591], [2.84, 7.321, 5.087], [8.152, 7.243, 8.285], [7.395, 0.229, 7.888], [2.162, 9.77, 5.201], [4.149, 7.168, 7.388], [7.429, 4.682, 5.405], [3.195, 5.057, 6.171], [1.643, 8.293, 5.584], [4.503, 1.836, 11.791], [2.17, 6.071, 11.17], [9.048, 9.944, 5.403], [7.467, 2.858, 7.318], [7.781, 6.358, 11.688], [4.021, 4.259, 11.04], [5.742, 0.932, 11.232], [4.41, 3.12, 7.315], [1.981, 0.748, 5.817], [3.43, 2.741, 11.008], [0.815, 1.549, 9.819], [5.451, 8.988, 8.651], [5.554, 7.666, 13.64], [7.337, 3.072, 5.71], [9.196, 7.953, 7.257], [1.437, 8.235, 7.181], [2.978, 8.991, 15.813], [10.331, 9.356, 14.391], [2.03, 8.26, 16.982], [2.229, 0.459, 22.568], [0.477, 6.858, 22.992], [1.429, 5.838, 17.849], [2.233, 9.706, 20.983], [7.456, 3.142, 19.368], [5.73, 9.713, 20.98], [9.228, 0.46, 22.566], [5.73, 7.186, 21.181], [9.5, 9.497, 18.843], [5.729, 0.463, 22.564], [9.226, 8.424, 17.223], [10.389, 0.563, 18.178], [5.729, 1.936, 21.174], [5.54, 4.987, 18.909], [7.48, 8.3, 21.464], [7.48, 4.418, 22.937], [5.729, 5.712, 22.569], [0.481, 3.045, 21.466], [3.981, 4.417, 22.94], [0.394, 3.323, 19.253], [6.331, 3.539, 15.441], [7.552, 6.741, 13.581], [6.133, 5.361, 14.547], [4.841, 0.646, 18.178], [7.543, 8.538, 19.314], [6.91, 9.876, 17.277], [0.479, 4.415, 22.937], [9.23, 7.181, 21.171], [4.094, 3.398, 19.332], [7.482, 6.86, 22.991], [9.473, 2.96, 17.07], [7.48, 3.05, 21.463], [2.229, 7.178, 21.177], [3.606, 5.86, 19.03], [3.978, 8.298, 21.467], [8.898, 4.206, 18.752], [7.48, 9.668, 22.939], [0.478, 9.665, 22.934], [7.111, 7.524, 15.673], [2.23, 1.928, 21.176], [4.641, 2.375, 15.355], [3.953, 8.475, 19.324], [3.977, 6.858, 22.996], [5.098, 6.899, 15.477], [9.231, 1.932, 21.176], [8.916, 5.524, 17.057], [3.434, 5.243, 15.799], [2.308, 7.479, 18.844], [3.979, 3.049, 21.465], [1.804, 6.271, 15.896], [2.436, 10.35, 15.167], [2.358, 4.195, 18.873], [2.229, 5.709, 22.569], [5.729, 4.464, 20.982], [3.979, 1.608, 22.992], [3.981, 9.667, 22.941], [5.531, 0.652, 16.256], [7.478, 1.61, 22.989], [9.227, 9.709, 20.981], [8.816, 0.81, 14.182], [5.604, 9.525, 18.807], [9.23, 4.458, 20.979], [0.479, 1.607, 22.995], [0.504, 8.279, 19.374], [7.685, 7.102, 17.619], [0.492, 1.766, 15.344], [9.229, 5.711, 22.563], [0.764, 4.721, 15.257], [0.48, 8.295, 21.463], [2.232, 4.457, 20.984], [9.145, 10.09, 11.283], [7.913, 8.81, 13.313], [7.236, 1.778, 16.049], [2.446, 3.055, 15.312], [6.115, 10.255, 14.612], [9.014, 2.121, 15.384], [0.867, 0.26, 14.427], [9.357, 10.045, 13.005], [2.033, 2.823, 17.364], [6.138, 9.262, 13.214], [7.489, 5.734, 19.13], [7.82, 3.977, 10.896], [4.489, 9.088, 16.378], [3.051, 7.632, 14.869], [9.473, 4.954, 15.435], [5.633, 6.788, 17.573], [9.249, 6.314, 14.389], [8.225, 9.513, 15.495], [5.994, 4.148, 17.199], [0.399, 2.152, 17.698]]}, "structure_after_r2SCAN": {"cell_angstrom": [10.5, 10.5, 28.0], "elements": "O O O O Si O O Si O Si O Si O O O O O Si Si O O Si Si Si O Si O O O Si O O O Si Si O O O Si O Si O O Si O Si O O Si O O O O O Si O O O O O O Si O Si Si O O O Si O O Si O O Hf O O O O O Hf O Hf Hf O O O Hf Hf O Hf Hf O O Hf Hf O O O O O O O O O Hf O O Hf Hf O O O O O O O Hf O O O Hf Hf Hf O Hf Hf O O O Hf O O O Hf O O O Hf O Hf O Hf O O O O Gd O Al Al Al O Al O O O O Al O O Gd O Al", "tags": "11101010110011101010101001111111010100000111000000000001100111001111000111221212221211212222211111112212122121221211212111211122221221122111212211111111111111111111", "positions_angstrom": [[2.03, 2.702, 11.85], [8.24, 8.335, 9.516], [9.784, 2.409, 11.787], [5.884, 2.443, 5.276], [0.726, 1.736, 11.462], [0.564, 1.267, 5.191], [7.127, 1.649, 11.764], [8.22, 1.629, 8.076], [8.57, 5.876, 9.081], [3.468, 5.559, 10.265], [4.979, 0.571, 7.042], [3.121, 4.092, 7.459], [5.632, 9.942, 11.775], [0.258, 9.341, 9.276], [8.514, 3.642, 14.648], [8.508, 2.124, 5.037], [0.914, 6.816, 9.159], [9.2, 8.319, 5.654], [1.376, 8.318, 8.735], [8.0, 7.351, 5.048], [5.658, 0.938, 9.617], [5.835, 0.018, 8.295], [9.573, 8.89, 10.307], [1.862, 1.843, 8.554], [3.276, 1.653, 5.408], [4.273, 7.904, 8.816], [8.565, 1.888, 9.576], [3.088, 4.99, 8.802], [10.363, 7.762, 11.272], [0.678, 6.443, 10.719], [10.188, 5.197, 10.972], [4.518, 6.776, 9.982], [7.012, 6.582, 7.325], [8.585, 5.368, 10.618], [3.934, 6.487, 5.946], [2.888, 8.66, 9.24], [9.583, 1.3, 7.273], [5.411, 6.386, 5.252], [4.66, 1.943, 6.226], [0.157, 7.94, 5.004], [6.974, 6.236, 5.723], [0.842, 0.542, 12.596], [3.186, 2.147, 9.505], [8.341, 2.444, 11.051], [1.915, 0.639, 7.462], [9.534, 1.0, 5.67], [1.792, 3.168, 7.591], [2.84, 7.321, 5.087], [8.152, 7.243, 8.285], [7.395, 0.229, 7.888], [2.162, 9.77, 5.201], [4.149, 7.168, 7.388], [7.429, 4.682, 5.405], [3.195, 5.057, 6.171], [1.643, 8.293, 5.584], [4.514, 1.827, 11.784], [2.199, 6.074, 11.188], [9.048, 9.944, 5.403], [7.467, 2.858, 7.318], [7.804, 6.349, 11.608], [4.04, 4.254, 11.045], [5.758, 0.924, 11.234], [4.41, 3.12, 7.315], [1.981, 0.748, 5.817], [3.446, 2.736, 10.998], [0.827, 1.549, 9.818], [5.465, 8.984, 8.643], [5.656, 7.651, 13.619], [7.337, 3.072, 5.71], [9.196, 7.953, 7.257], [1.437, 8.235, 7.181], [3.14, 8.899, 15.751], [10.471, 9.267, 14.293], [2.154, 8.152, 16.867], [2.302, 0.266, 22.377], [0.55, 6.665, 22.801], [1.529, 5.717, 17.674], [2.306, 9.513, 20.792], [7.583, 2.89, 19.191], [5.803, 9.52, 20.789], [9.302, 0.267, 22.375], [5.803, 6.993, 20.99], [9.552, 9.375, 18.683], [5.802, 0.27, 22.373], [9.333, 8.211, 17.131], [10.46, 0.388, 17.922], [5.802, 1.743, 20.983], [5.587, 4.898, 18.784], [7.554, 8.107, 21.273], [7.553, 4.224, 22.746], [5.802, 5.519, 22.378], [0.554, 2.852, 21.275], [4.054, 4.224, 22.749], [0.506, 3.134, 19.065], [6.437, 3.512, 15.288], [7.626, 6.714, 13.502], [6.246, 5.318, 14.39], [4.892, 0.432, 18.067], [7.623, 8.331, 19.144], [7.112, 9.929, 17.236], [0.553, 4.222, 22.746], [9.303, 6.988, 20.98], [4.177, 3.272, 19.143], [7.556, 6.667, 22.8], [9.572, 2.813, 16.92], [7.554, 2.857, 21.272], [2.303, 6.985, 20.987], [3.674, 5.719, 18.868], [4.052, 8.105, 21.277], [9.001, 3.98, 18.589], [7.553, 9.474, 22.748], [0.551, 9.472, 22.743], [7.219, 7.406, 15.616], [2.303, 1.735, 20.985], [4.783, 2.328, 15.253], [4.003, 8.298, 19.184], [4.051, 6.665, 22.805], [5.217, 6.812, 15.408], [9.304, 1.738, 20.985], [9.052, 5.35, 16.923], [3.548, 5.168, 15.649], [2.359, 7.337, 18.709], [4.052, 2.856, 21.274], [1.921, 6.199, 15.75], [2.598, 10.252, 15.087], [2.432, 4.046, 18.693], [2.302, 5.516, 22.378], [5.802, 4.271, 20.791], [4.052, 1.415, 22.801], [4.054, 9.474, 22.75], [5.702, 0.648, 16.232], [7.552, 1.417, 22.798], [9.3, 9.516, 20.79], [8.924, 0.743, 14.141], [5.673, 9.272, 18.58], [9.304, 4.265, 20.789], [0.553, 1.414, 22.804], [0.557, 8.145, 19.21], [7.823, 6.884, 17.523], [0.633, 1.634, 15.336], [9.302, 5.518, 22.372], [0.879, 4.673, 15.071], [0.554, 8.102, 21.272], [2.305, 4.264, 20.794], [9.195, 10.106, 11.255], [8.002, 8.775, 13.247], [7.331, 1.807, 15.964], [2.608, 3.012, 15.086], [6.218, 10.203, 14.61], [9.068, 2.069, 15.293], [1.013, 0.155, 14.381], [9.465, 10.003, 12.961], [2.161, 2.738, 17.155], [6.236, 9.242, 13.195], [7.576, 5.507, 18.989], [7.857, 3.958, 10.856], [4.648, 8.95, 16.35], [3.208, 7.561, 14.78], [9.592, 4.904, 15.266], [5.742, 6.788, 17.541], [9.334, 6.289, 14.271], [8.379, 9.392, 15.46], [6.084, 4.199, 17.014], [0.544, 1.955, 17.363]]}, "run_times": ["melt and quench of 2 cells with the learned potential PET-MAD, 64 runs (164 atoms): 2,095 to 5,584 s each on 4 vCPUs (AMD EPYC, Intel Xeon).", "r²SCAN relaxation in VASP, 128 runs (164 atoms): 663 to 18,390 s each on 16 vCPUs (AMD EPYC, Intel Xeon).", "HSE06 single point in VASP, 4 runs (164 atoms): 1,049 to 1,639 s each on 16 vCPUs (AMD EPYC, Intel Xeon)."]}